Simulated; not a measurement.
{"formula": "La2PdCu", "space_group": "P2_1/m", "property": "plasma frequency and Fermi velocity", "method": {"name": "r²SCAN", "program": "The DFT code and BoltzTraP2 26.3.1", "known_error": "In our tests on 28 metals, its plasma frequencies missed the measured ones by 13% in the median and were mostly too high, most of all in the magnets Fe and FeSn, at 1.7 and 2.6 times the measured."}, "notes": ["BoltzTraP2 interpolated the bands from 5684 irreducible k-points. The sums over the Fermi surface are at 300 K, without spin–orbit coupling. The plasma frequency is Drude's, unscreened. All electrons are taken to have one mean free path λ, which isn't calculated. Correlations that make electrons heavier are left out."], "structure": {"cell": {"a": 5.886, "b": 4.629, "c": 7.934, "beta": 109.44}, "sites": [["La", "2e", 0.2296, 0.25, 0.4325], ["La", "2e", 0.2298, 0.25, 0.934], ["Pd", "2e", 0.6534, 0.25, 0.7871], ["Cu", "2e", 0.6483, 0.25, 0.287]], "relaxed_in": "r²SCAN", "starting_structure": "a calculated one from the Alexandria database"}, "values": {"plasma_frequency_eV": 3.83, "rms_fermi_velocity_1e5_m_per_s": 3.9, "resistivity_times_mean_free_path_1e-16_ohm_m2": 14.1, "lowest_plasma_frequency_eV": 3.56, "highest_plasma_frequency_eV": 4.23, "resistivity_times_mean_free_path_along_best_axis_1e-16_ohm_m2": 11.1, "resistivity_times_mean_free_path_along_worst_axis_1e-16_ohm_m2": 17.2}, "ground_state": {"method": "r²SCAN", "program": "dft", "energy_above_hull_meV_per_atom": 14, "magnetic_order": "none"}, "notes_on_the_results": {"notes": ["The plasma frequency is 4.23 eV along b, 3.68 at 2° from [101] and 3.56 at 16° from [10−1], with a root mean square of 3.83. On their own k-mesh, these sums have 0.94 states per eV and atom at the Fermi level.", "The resistivity times λ is 11.1 × 10⁻¹⁶ Ω m² along b, 15.6 at 22° from the normal to the bc plane and 17.2 at 7° from [10−1], with a harmonic mean of 14.1."]}, "run_times": {"this_property": ["r²SCAN single point with band energies, 14 runs (8 atoms, 240 k-points): from 11 s (bands at 108 k-points) to 41 s (bands at 1,137 k-points) on 16 vCPUs, summing to 6.8 min.", "BoltzTraP2, band interpolation and Boltzmann transport, 4 runs (8 atoms, 6 bands): from 3 s (108 irreducible k-points) to 20 s (2,038 irreducible k-points) on 4 vCPUs (AMD EPYC), summing to 32 s.", "BoltzTraP2, band interpolation and Boltzmann transport (8 atoms, 6 bands, 5,684 irreducible k-points): 86 s on 32 vCPUs (AMD EPYC).", "Together these used 2.6 vCPU-hours."]}}